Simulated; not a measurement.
{"formula": "LaFe2PaO8", "space_group": "I-4m2", "property": "magnetic ground state among collinear orders", "method": {"name": "r²SCAN+U (U = 2.5 eV on Fe)", "program": "dft", "known_error": "On oxides and halides with a U in our tests, it told rightly whether a magnet has a net moment or is an antiferromagnet in 158 of 184, missed measured ordered moments by 0.3 μB on average, and gave an order to 10 of 11 that really have none."}, "notes": ["The moments are spins alone, and a site's is that within a sphere whose radius is about 0.4 of its atom's shortest bond.", "A label such as Fe1 counts that element's sites, in the structure's order.", "The values with spin–orbit coupling rest on a further run, with no atom moved and the spins started along c. All the others leave it out.", "Few compounds of Pa have been made, so a missing competing phase is likelier than usual.", "In our tests on oxides, the gap in r²SCAN with a U missed measured ones by 0.5 eV on average, and was about as often too wide as too narrow.", "With spin–orbit coupling a gap in r²SCAN+U is usually too narrow, so it needn't be nearer the real one than the gap without."], "caution": "Some of these results are doubtful; see the notes after them.", "structure": {"cell": {"a": 7.164, "c": 6.637}, "sites": [["La", "2a", 0, 0, 0], ["Fe", "2b", 0, 0, 0.5], ["Fe", "2c", 0, 0.5, 0.25], ["Pa", "2d", 0, 0.5, 0.75], ["O", "8i", 0.2004, 0, 0.3143], ["O", "8i", 0.331, 0, 0.9304]], "relaxed_in": "r²SCAN+U (U = 2.5 eV on Fe)", "starting_structure": "a calculated one from the Alexandria database"}, "values": {"magnetic_order": "antiferromagnetic", "kind_of_order_is_decided_in_this_method": true, "net_moment_μB_per_formula_unit": 0.0, "site_moments_μB": {"Fe1": [3.78, -3.78], "Fe2": [2.37, -2.37], "Pa": [0.04, -0.04], "O1": [0.13, -0.13], "O2": [0.05, -0.05]}, "with_spin_orbit": {"sizes_of_spin_moments_μB": {"Fe": {"from": 2.36, "to": 3.77}}}, "without_it_on_the_same_k_points": {"sizes_of_spin_moments_μB": {"Fe": {"from": 2.37, "to": 3.78}}}, "list_of_orders": [{"order": "the ground state's order (spins opposed in 3/4 of the Fe1–Fe2 pairs at 3.95 Å and half of the Fe2–Fe2 pairs at 6.06 Å)", "energy_meV_per_magnetic_atom": -9.6}, {"order": "spins opposed in 1/4 of the Fe1–Fe2 pairs at 3.95 Å and half of the Fe2–Fe2 pairs at 6.06 Å", "energy_meV_per_magnetic_atom": -3.0}, {"order": "parallel spins", "energy_meV_per_magnetic_atom": 0}, {"order": "spins opposed in all of the Fe1–Fe2 pairs at 3.95 Å and none of the Fe2–Fe2 pairs at 6.06 Å", "energy_meV_per_magnetic_atom": 10.4}]}, "ground_state": {"method": "r²SCAN+U", "program": "dft", "energy_above_hull_meV_per_atom": 193}, "notes_on_the_results": {"notes": ["By their coarse meshes of k-points, the list's energies can be several meV off.", "Spins are opposed in 3/4 of the Fe1–Fe2 pairs at 3.95 Å. The spins form (101) layers 1.2 to 3.7 Å apart, two up and two down.", "This is the lowest state found from 13 collinear starts. The list's distances and energies, per Fe, are from rougher runs with fewer k-points, on the structure relaxed from parallel spins. With the two compared states relaxed and with the full k-points, this state lies 9.9 meV per Fe below parallel spins. The list leaves out further states, from +3.5 up.", "The electrons with a U may settle in several states, and this is the lowest that a search found in this cell."]}}